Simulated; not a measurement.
{"material": "amorphous Mg₁O₀.₆₁N₀.₂₆ on GaN", "family": "amorphous insulators on GaN and silicon carbide", "design": {"channel": "GaN", "host": "Mg", "guest": null, "share": 0.1, "nitrogen": 0.3}, "what": "one cell of amorphous Mg₁O₀.₆₁N₀.₂₆", "formula": "Mg75N20O45", "method": "Quenched from the melt with the learned potential PET-MAD, which also gave the vibrations, and relaxed with its cell in r²SCAN (our DFT code). The gap with vibrations is from one snapshot, so its difference from the gap at rest is noisy. A gap is at Γ. It passes over one filled level for every 20 anions, and up to as many empty ones that are spread over fewer than ten atoms. The optical permittivity is from r²SCAN in VASP.", "check_against_measurements": {"summary": "Barriers for holes were compared with 18 photoemission values from three groups, mostly of simple oxides on GaN. A change of insulator within one group's values was 0.63 eV off, against 1.03 eV for predicting no change, but among the metal oxides alone it was hardly better than predicting no change. Barriers for electrons failed the same check (1.6 eV off, no better than no change), and oxynitrides, the interface's own dipole and the other properties are unchecked.", "properties": {"barrier for holes": {"bar": "missed, with an error in a change of 0.63 eV, where 0.5 was allowed and predicting no change gives 1.03", "least_change_taken_as_resolved": "0.65 eV"}}, "failed": {"barrier for electrons": "an error in a change of 1.63 eV, against a bar of 0.50 and 1.60 for predicting no change"}}, "known_limit": "Against 12 measured cases on GaN and SiC, ten of this method's conduction edges were within about 0.8 eV, as often high as low. MgO's was about 3 eV too low, and that of an oxide of Al and Ti 1.5 eV too high. So a change in the barrier for electrons between insulators was no better than predicting none.", "caveats": ["By our own rule, a cell is partly crystallised if its cations' strongest Bragg peak is over half a perfect crystal's. Glassy ones have 0.15 to 0.4 of it, and some lie between.", "The hybrid's gaps of these glasses can miss those of real films by about 2 eV either way. Silica's is 9.9 eV against a measured 8.9 (Afanas'ev and Stesmans, 2000), and MgO's barriers on GaN are 2.3 eV for holes and 0.1 for electrons, against a measured 1.2 and 2.8 (Supardan and colleagues, 2019)."], "quench_ps": 14.1, "partly_crystallised": false, "density_g_cm3": 2.794, "optical_permittivity_zz": 3.752, "gap_ev": {"r2scan": 1.908, "hse06": 2.558, "dielectric_dependent_pbe0": 3.391, "dielectric_dependent_pbe0_with_vibrations": 3.265}, "cations": {"Mg": {"anions_around": 4.253, "median_bond_angstrom": 2.059}}, "largest_force_left_ev_angstrom": 0.02, "structure_from_learned_potential": {"lattice_angstrom": [[11.874, 0.0, 0.0], [0.0, 11.874, 0.0], [0.0, 0.0, 11.874]], "sites_fractional": [["N", 0.6571, 0.058, 0.2867], ["O", 0.7135, 0.2631, 0.0485], ["Mg", 0.2848, 0.766, 0.0747], ["Mg", 0.4062, 0.2716, 0.5601], ["O", 0.5906, 0.7772, 0.545], ["Mg", 0.5608, 0.5759, 0.9578], ["Mg", 0.6645, 0.5587, 0.2971], ["O", 0.959, 0.6424, 0.1884], ["Mg", 0.1283, 0.9011, 0.896], ["O", 0.2927, 0.9814, 0.4196], ["Mg", 0.1712, 0.622, 0.8771], ["O", 0.078, 0.0603, 0.8237], ["O", 0.6289, 0.5375, 0.1219], ["Mg", 0.3371, 0.6396, 0.2962], ["Mg", 0.7766, 0.6278, 0.0837], ["Mg", 0.6018, 0.3003, 0.9315], ["Mg", 0.7849, 0.9376, 0.2654], ["O", 0.4451, 0.2884, 0.9482], ["Mg", 0.6384, 0.9142, 0.4224], ["N", 0.8118, 0.8601, 0.4191], ["Mg", 0.0319, 0.4403, 0.7795], ["Mg", 0.6566, 0.137, 0.4682], ["O", 0.1167, 0.7532, 0.7831], ["Mg", 0.4712, 0.4943, 0.1858], ["N", 0.6934, 0.3871, 0.3184], ["Mg", 0.2415, 0.7959, 0.6631], ["Mg", 0.8008, 0.4684, 0.9098], ["N", 0.6776, 0.0063, 0.5696], ["Mg", 0.1295, 0.6344, 0.2167], ["O", 0.846, 0.1405, 0.7684], ["Mg", 0.4542, 0.1791, 0.8048], ["Mg", 0.7203, 0.7509, 0.8273], ["O", 0.0049, 0.3281, 0.6205], ["N", 0.0223, 0.0605, 0.4515], ["Mg", 0.4569, 0.7852, 0.9234], ["O", 0.2968, 0.858, 0.9311], ["Mg", 0.1898, 0.3635, 0.1498], ["O", 0.0387, 0.4153, 0.17], ["O", 0.4696, 0.5446, 0.6615], ["Mg", 0.9285, 0.3064, 0.0977], ["N", 0.291, 0.493, 0.207], ["Mg", 0.794, 0.1689, 0.931], ["Mg", 0.7611, 0.451, 0.4644], ["O", 0.4097, 0.8178, 0.7179], ["Mg", 0.8119, 0.2707, 0.3463], ["O", 0.8114, 0.1943, 0.4969], ["Mg", 0.5435, 0.348, 0.3779], ["O", 0.5109, 0.2004, 0.4474], ["N", 0.4013, 0.0693, 0.1739], ["Mg", 0.1622, 0.6223, 0.5077], ["Mg", 0.9626, 0.7142, 0.8933], ["Mg", 0.93, 0.9899, 0.8007], ["Mg", 0.0798, 0.3734, 0.3288], ["Mg", 0.7709, 0.8795, 0.642], ["Mg", 0.1921, 0.1282, 0.4275], ["O", 0.9577, 0.1855, 0.9879], ["Mg", 0.9922, 0.7447, 0.6481], ["N", 0.7271, 0.7795, 0.1609], ["Mg", 0.5003, 0.1459, 0.2923], ["Mg", 0.9833, 0.028, 0.0434], ["Mg", 0.2066, 0.1287, 0.737], ["N", 0.1587, 0.0146, 0.0687], ["Mg", 0.835, 0.3041, 0.6766], ["O", 0.0813, 0.5331, 0.3911], ["O", 0.2474, 0.252, 0.054], ["Mg", 0.8257, 0.5599, 0.6817], ["O", 0.7598, 0.0266, 0.0298], ["O", 0.4089, 0.4018, 0.4506], ["N", 0.7338, 0.4317, 0.6266], ["Mg", 0.9895, 0.0922, 0.2828], ["Mg", 0.3567, 0.9307, 0.2761], ["Mg", 0.1064, 0.8895, 0.1733], ["Mg", 0.8325, 0.8712, 0.0578], ["O", 0.9275, 0.9282, 0.6487], ["O", 0.89, 0.3631, 0.8236], ["Mg", 0.5554, 0.7269, 0.1749], ["Mg", 0.2873, 0.3324, 0.9103], ["O", 0.9867, 0.5711, 0.651], ["Mg", 0.1632, 0.1467, 0.9502], ["O", 0.6838, 0.9134, 0.7857], ["Mg", 0.5852, 0.4333, 0.7107], ["Mg", 0.6937, 0.0848, 0.7202], ["Mg", 0.7086, 0.3935, 0.1455], ["Mg", 0.9962, 0.4668, 0.5276], ["O", 0.6363, 0.4493, 0.8767], ["N", 0.9525, 0.8798, 0.9366], ["O", 0.8072, 0.6444, 0.9184], ["O", 0.0223, 0.556, 0.8979], ["Mg", 0.1753, 0.3256, 0.639], ["Mg", 0.3236, 0.3558, 0.3213], ["Mg", 0.7515, 0.715, 0.4997], ["Mg", 0.4837, 0.7356, 0.4253], ["O", 0.8829, 0.2014, 0.2198], ["N", 0.1533, 0.2915, 0.8107], ["O", 0.8008, 0.7211, 0.6704], ["Mg", 0.9933, 0.2216, 0.8264], ["Mg", 0.9851, 0.882, 0.4049], ["Mg", 0.5558, 0.9648, 0.165], ["O", 0.5098, 0.9264, 0.0042], ["Mg", 0.3722, 0.5345, 0.5306], ["O", 0.4491, 0.3234, 0.7135], ["Mg", 0.9755, 0.2213, 0.502], ["N", 0.3248, 0.6843, 0.4668], ["O", 0.2924, 0.5023, 0.8877], ["Mg", 0.8456, 0.7337, 0.2845], ["Mg", 0.4134, 0.2316, 0.0941], ["O", 0.5094, 0.6156, 0.305], ["O", 0.9325, 0.3703, 0.4037], ["N", 0.2545, 0.1891, 0.576], ["N", 0.9484, 0.9391, 0.2123], ["Mg", 0.3451, 0.9997, 0.0168], ["Mg", 0.3508, 0.9548, 0.7889], ["N", 0.1851, 0.2458, 0.2976], ["Mg", 0.9282, 0.5226, 0.3032], ["O", 0.4663, 0.3163, 0.2283], ["O", 0.8449, 0.461, 0.071], ["Mg", 0.2301, 0.8219, 0.4178], ["Mg", 0.5474, 0.9186, 0.655], ["N", 0.8006, 0.6005, 0.3892], ["N", 0.435, 0.6671, 0.0576], ["O", 0.5077, 0.8539, 0.2998], ["Mg", 0.6329, 0.9944, 0.9249], ["Mg", 0.0, 0.5361, 0.0595], ["Mg", 0.3399, 0.0399, 0.5694], ["N", 0.2329, 0.7886, 0.2419], ["O", 0.4553, 0.0487, 0.6912], ["O", 0.167, 0.648, 0.0461], ["O", 0.5707, 0.6949, 0.8421], ["Mg", 0.3069, 0.5544, 0.0437], ["Mg", 0.0827, 0.963, 0.5911], ["O", 0.228, 0.9626, 0.6738], ["N", 0.0988, 0.7954, 0.5223], ["Mg", 0.8517, 0.0263, 0.513], ["O", 0.317, 0.0954, 0.8734], ["Mg", 0.349, 0.465, 0.7376], ["Mg", 0.2312, 0.1301, 0.176], ["Mg", 0.5104, 0.6941, 0.6869], ["O", 0.2289, 0.4871, 0.615], ["Mg", 0.7407, 0.1379, 0.1551], ["O", 0.6235, 0.1508, 0.8542]]}, "structure_after_r2scan": {"lattice_angstrom": [[11.991, 0.068, -0.043], [0.068, 11.864, 0.124], [-0.043, 0.124, 11.797]], "sites_fractional": [["N", 0.6558, 0.0569, 0.2872], ["O", 0.7094, 0.263, 0.0475], ["Mg", 0.2863, 0.7661, 0.0737], ["Mg", 0.406, 0.2705, 0.5588], ["O", 0.5905, 0.777, 0.5456], ["Mg", 0.5593, 0.5746, 0.9567], ["Mg", 0.6662, 0.5599, 0.2946], ["O", 0.9598, 0.641, 0.1849], ["Mg", 0.1286, 0.8998, 0.8903], ["O", 0.2902, 0.9814, 0.4201], ["Mg", 0.1699, 0.6213, 0.8761], ["O", 0.0758, 0.0619, 0.8251], ["O", 0.6301, 0.54, 0.1196], ["Mg", 0.3368, 0.6417, 0.2962], ["Mg", 0.7761, 0.6284, 0.0823], ["Mg", 0.5978, 0.2978, 0.9289], ["Mg", 0.7832, 0.9355, 0.2662], ["O", 0.4428, 0.2866, 0.9452], ["Mg", 0.6394, 0.9135, 0.426], ["N", 0.8122, 0.8584, 0.4228], ["Mg", 0.0333, 0.4414, 0.7817], ["Mg", 0.6572, 0.1367, 0.4659], ["O", 0.1163, 0.7537, 0.7823], ["Mg", 0.4709, 0.5009, 0.1832], ["N", 0.6926, 0.3869, 0.3189], ["Mg", 0.2422, 0.795, 0.6632], ["Mg", 0.7957, 0.4638, 0.9136], ["N", 0.6782, 0.0057, 0.5704], ["Mg", 0.1314, 0.6328, 0.2125], ["O", 0.8445, 0.1431, 0.7688], ["Mg", 0.4526, 0.1777, 0.8037], ["Mg", 0.7212, 0.7483, 0.8269], ["O", 0.0035, 0.3278, 0.6196], ["N", 0.0213, 0.0615, 0.4508], ["Mg", 0.4562, 0.7851, 0.9208], ["O", 0.2963, 0.8615, 0.9318], ["Mg", 0.1906, 0.3656, 0.1509], ["O", 0.0392, 0.4136, 0.1707], ["O", 0.4707, 0.5468, 0.6628], ["Mg", 0.9292, 0.3049, 0.1003], ["N", 0.2896, 0.4964, 0.2073], ["Mg", 0.7915, 0.1677, 0.9322], ["Mg", 0.7593, 0.4498, 0.4647], ["O", 0.4098, 0.8173, 0.7218], ["Mg", 0.8131, 0.2723, 0.3461], ["O", 0.8105, 0.195, 0.4978], ["Mg", 0.5437, 0.3487, 0.3767], ["O", 0.5112, 0.1999, 0.4471], ["N", 0.4013, 0.0706, 0.1736], ["Mg", 0.1636, 0.6196, 0.5087], ["Mg", 0.9639, 0.715, 0.895], ["Mg", 0.9296, 0.9907, 0.8008], ["Mg", 0.0839, 0.3736, 0.3321], ["Mg", 0.7727, 0.8774, 0.6416], ["Mg", 0.1905, 0.1314, 0.4284], ["O", 0.9529, 0.1865, 0.9885], ["Mg", 0.9936, 0.742, 0.6473], ["N", 0.7279, 0.7782, 0.1604], ["Mg", 0.4996, 0.1466, 0.2921], ["Mg", 0.9873, 0.0281, 0.0391], ["Mg", 0.2033, 0.1295, 0.7368], ["N", 0.1584, 0.0198, 0.0733], ["Mg", 0.8342, 0.3051, 0.6767], ["O", 0.081, 0.5327, 0.3916], ["O", 0.2474, 0.255, 0.0546], ["Mg", 0.8304, 0.5563, 0.6922], ["O", 0.7594, 0.0259, 0.0315], ["O", 0.4108, 0.4034, 0.4498], ["N", 0.735, 0.4363, 0.6276], ["Mg", 0.987, 0.0881, 0.2809], ["Mg", 0.3562, 0.9316, 0.2769], ["Mg", 0.1067, 0.8892, 0.1721], ["Mg", 0.8374, 0.8725, 0.0614], ["O", 0.9276, 0.9281, 0.6496], ["O", 0.8894, 0.3695, 0.8215], ["Mg", 0.5562, 0.729, 0.171], ["Mg", 0.2846, 0.3328, 0.9095], ["O", 0.9882, 0.5692, 0.6516], ["Mg", 0.1647, 0.1494, 0.9505], ["O", 0.6868, 0.9123, 0.7883], ["Mg", 0.5864, 0.4341, 0.7079], ["Mg", 0.6954, 0.0848, 0.72], ["Mg", 0.7048, 0.3923, 0.1451], ["Mg", 0.9895, 0.4692, 0.5254], ["O", 0.6341, 0.4482, 0.8765], ["N", 0.9559, 0.8797, 0.9387], ["O", 0.8104, 0.6403, 0.9167], ["O", 0.0244, 0.5562, 0.899], ["Mg", 0.1743, 0.3289, 0.6391], ["Mg", 0.3263, 0.3587, 0.3203], ["Mg", 0.7536, 0.7105, 0.5016], ["Mg", 0.4845, 0.7353, 0.4243], ["O", 0.8801, 0.1994, 0.2208], ["N", 0.1505, 0.2925, 0.8122], ["O", 0.8029, 0.7185, 0.6727], ["Mg", 0.9917, 0.2231, 0.8268], ["Mg", 0.9836, 0.8799, 0.4042], ["Mg", 0.5532, 0.9665, 0.1677], ["O", 0.5093, 0.9248, 0.0054], ["Mg", 0.3744, 0.5344, 0.5305], ["O", 0.4525, 0.3227, 0.7104], ["Mg", 0.9736, 0.2214, 0.5024], ["N", 0.3261, 0.6854, 0.4669], ["O", 0.2917, 0.5021, 0.8864], ["Mg", 0.8477, 0.7319, 0.2835], ["Mg", 0.4115, 0.2338, 0.0937], ["O", 0.5111, 0.6166, 0.3039], ["O", 0.9348, 0.3681, 0.4005], ["N", 0.2537, 0.1913, 0.5768], ["N", 0.9478, 0.9344, 0.2139], ["Mg", 0.3443, 0.0016, 0.0175], ["Mg", 0.3495, 0.955, 0.7896], ["N", 0.1915, 0.2495, 0.2979], ["Mg", 0.9293, 0.5192, 0.2997], ["O", 0.4667, 0.3183, 0.2262], ["O", 0.8431, 0.4579, 0.0747], ["Mg", 0.2289, 0.8216, 0.4169], ["Mg", 0.5493, 0.9205, 0.6579], ["N", 0.8034, 0.5979, 0.3877], ["N", 0.4349, 0.6643, 0.056], ["O", 0.5066, 0.854, 0.2984], ["Mg", 0.6337, 0.9913, 0.9272], ["Mg", 0.9955, 0.5332, 0.059], ["Mg", 0.3372, 0.0395, 0.5702], ["N", 0.2345, 0.7895, 0.2404], ["O", 0.4532, 0.0475, 0.6914], ["O", 0.1697, 0.6522, 0.0429], ["O", 0.573, 0.6959, 0.8429], ["Mg", 0.306, 0.5553, 0.0419], ["Mg", 0.0815, 0.9604, 0.5899], ["O", 0.2256, 0.9618, 0.6754], ["N", 0.0992, 0.7944, 0.5218], ["Mg", 0.8517, 0.0261, 0.5129], ["O", 0.3148, 0.0963, 0.8722], ["Mg", 0.3531, 0.464, 0.7379], ["Mg", 0.2327, 0.1323, 0.1786], ["Mg", 0.5114, 0.6954, 0.687], ["O", 0.2335, 0.4873, 0.6156], ["Mg", 0.7395, 0.1371, 0.1558], ["O", 0.6229, 0.1487, 0.8534]]}, "run_times": ["r²SCAN and HSE06 on the channel's crystal in our DFT code (4 atoms): 11 s on 16 vCPUs (Intel Xeon).", "melt, quench and vibrations of the glass with PET-MAD, 6 runs (140 atoms): 3,152 to 3,461 s each on 4 vCPUs (AMD EPYC).", "r²SCAN relaxation of the glass in our DFT code, 6 runs (140 atoms): 93 to 361 s each on 16 vCPUs (AMD EPYC).", "levels of the glass in our DFT code, once with HSE06 and twice with dielectric-dependent PBE0, 6 runs (140 atoms): 344 to 725 s each on 16 vCPUs (AMD EPYC, Intel Xeon).", "melt and quench of the insulator on the channel with PET-MAD, 10 runs (322 atoms): 1,513 to 9,881 s each on 16 vCPUs (AMD EPYC).", "r²SCAN relaxation of the stack in our DFT code, 10 runs (412 atoms): 320 to 718 s each on 16 vCPUs (AMD EPYC, Intel Xeon)."]}